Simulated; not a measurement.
{"formula": "C16H24Br2N4O2S2", "space_group": "P-1", "property": "spin–orbit splittings at the band edges", "method": {"name": "r²SCAN with spin–orbit coupling", "program": "dft", "known_error": "In our tests on 11 semiconductors with no atom heavier than tellurium, r²SCAN's split-off energies were typically 5% under the measured ones (in Carrier and Wei, arXiv:cond-mat/0403409), while its gaps are usually too narrow, and its spin splittings have had only one test against measurement (Sakano et al., arXiv:1205.3005)."}, "notes": ["The bands, and so the gap, were made self-consistent with spin–orbit coupling, with no atom moved.", "The crystal has an inversion, which with time reversal keeps every level twofold, so no band's spins are split.", "Coordinates of k are in the reciprocal axes of the conventional cell.", "The remaining notes are on the crystal's structure and ground state.", "In a crystal of molecules, the gap in r²SCAN+rVV10 was typically 35 to 45% narrower than by G₀W₀ in our tests."], "values": {"r²SCAN_gap_without_the_coupling_eV": 3.48, "r²SCAN_gap_with_the_coupling_eV": 3.47, "valence_top_at": "zone-boundary point k = (0.5, 0, 0)", "conduction_bottom_at": "zone-boundary point k = (0.5, 0.5, 0)", "valence_spin_splitting_meV": 0, "valence_spin_splitting_coefficient_α_eV_Å": 0, "conduction_spin_splitting_meV": 0, "conduction_spin_splitting_coefficient_α_eV_Å": 0}, "structure": {"cell": {"a": 7.216, "b": 8.222, "c": 8.893, "alpha": 74.96, "beta": 85.26, "gamma": 77.22}, "sites": [["C", "2i", 0.0741, 0.1411, 0.4176], ["C", "2i", 0.1061, 0.8341, 0.5125], ["C", "2i", 0.1108, 0.3874, 0.7314], ["C", "2i", 0.1812, 0.9748, 0.4293], ["C", "2i", 0.1644, 0.2185, 0.8451], ["C", "2i", 0.1745, 0.0586, 0.8281], ["C", "2i", 0.2828, 0.9831, 0.0758], ["C", "2i", 0.3709, 0.944, 0.3449], ["H", "2i", 0.015, 0.4804, 0.7848], ["H", "2i", 0.0399, 0.3717, 0.634], ["H", "2i", 0.1339, 0.2507, 0.356], ["H", "2i", 0.1388, 0.0244, 0.7264], ["H", "2i", 0.1898, 0.705, 0.5213], ["H", "2i", 0.2372, 0.4394, 0.6867], ["H", "2i", 0.2452, 0.7975, 0.9613], ["H", "2i", 0.2996, 0.5358, 0.0598], ["H", "2i", 0.3426, 0.5767, 0.88], ["H", "2i", 0.3703, 0.7497, 0.2259], ["H", "2i", 0.4265, 0.0624, 0.3082], ["H", "2i", 0.4744, 0.8452, 0.4199], ["O", "2i", 0.2441, 0.6007, 0.959], ["N", "2i", 0.2396, 0.9282, 0.9568], ["N", "2i", 0.3559, 0.8806, 0.2081], ["S", "2i", 0.2374, 0.2054, 0.0319], ["Br", "2i", 0.4201, 0.4483, 0.3025]], "relaxed_in": "r²SCAN+rVV10", "starting_structure": "a measured one from the Crystallography Open Database"}, "ground_state": {"method": "r²SCAN+rVV10", "program": "dft", "energy_above_hull_meV_per_atom": 158, "magnetic_order": "none"}, "notes_on_the_results": {"notes": ["Without the coupling, neither edge is a threefold level that lies clear of the other bands, so no split-off energy is given.", "The remaining notes are on the crystal's structure and ground state.", "Its volume ends 7% smaller than in the measured structure from which it began. The calculation leaves out thermal and zero-point expansion."]}, "run_times": {"this_property": ["r²SCAN single point, 2 runs (50 atoms): 11 s (24 k-points) and 14 s (80 k-points) on 16 vCPUs (AMD EPYC).", "r²SCAN single point with band energies, 3 runs (50 atoms, 24 k-points): from 8 s (bands at 30 k-points) to 20 s (bands at 108 k-points) on 16 vCPUs (AMD EPYC), summing to 40 s.", "r²SCAN+SOC single point with band energies (50 atoms, 24 k-points, with a search for the band edges over many further k-points): 22 s on 16 vCPUs (AMD EPYC).", "Together these used 23 vCPU-minutes."]}}